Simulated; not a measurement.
{"formula": "ZnPuF6", "space_group": "Fm-3m", "property": "magnetic ground state among collinear orders", "method": {"name": "r²SCAN", "program": "dft", "known_error": "On compounds of Ce, Yb and the actinides in our tests, it told rightly whether a magnet has a net moment or is an antiferromagnet in 29 of 41, and gave moments to 30 of 43 that have no magnetic order."}, "notes": ["The moments are spins alone, and a site's is that within a sphere whose radius is about 0.4 of its atom's shortest bond.", "The values with spin–orbit coupling rest on a further run, with no atom moved and the spins started along c. All the others leave it out. A small change in an actinide's spin doesn't show that the coupling matters little.", "A partly filled 5f shell has several states in r²SCAN, and a calculation can end in one that is up to 0.1 eV per atom above the lowest, with another gap and another ranking of the magnetic orders.", "The moments on plutonium are the spins alone, without the orbital moment, which opposes the spin and is usually as large or larger. The real moments on plutonium, and their order, may be quite different, or they may vanish.", "r²SCAN puts the filled 5f levels of plutonium too high and the empty ones too low, so the real gap may be much wider than r²SCAN's, as it was by 1.5 to 2 eV in our tests of three dioxides."], "caution": "Some of these results are doubtful; see the notes after them.", "structure": {"cell": {"a": 8.323}, "sites": [["Zn", "4a", 0, 0, 0], ["Pu", "4b", 0.5, 0.5, 0.5], ["F", "24e", 0.2416, 0, 0]], "relaxed_in": "r²SCAN", "starting_structure": "a calculated one from the Open Quantum Materials Database"}, "values": {"magnetic_order": "antiferromagnetic", "kind_of_order_is_decided_in_this_method": true, "net_moment_μB_per_formula_unit": 0.0, "site_moments_μB": {"Pu": [3.56, -3.56]}, "with_spin_orbit": {"sizes_of_spin_moments_μB": {"Pu": 3.34}}, "without_it_on_the_same_k_points": {"sizes_of_spin_moments_μB": {"Pu": 3.56}}, "list_of_orders": [{"order": "the ground state's order (spins opposed in half of the Pu–Pu pairs at 5.88 Å)", "energy_meV_per_magnetic_atom": -1.4}, {"order": "spins opposed in 2/3 of the Pu–Pu pairs at 5.88 Å", "energy_meV_per_magnetic_atom": -1.1}, {"order": "parallel spins", "energy_meV_per_magnetic_atom": 0}]}, "ground_state": {"method": "r²SCAN", "program": "dft", "energy_above_hull_meV_per_atom": 90}, "notes_on_the_results": {"notes": ["By their coarse meshes of k-points, the list's energies can be several meV off.", "Spins are opposed in half of the Pu–Pu pairs at 5.89 Å and in all at 8.32 Å. The spins form alternating (111) layers, 4.8 Å apart.", "This is the lowest state found from three collinear starts. The list's distances and energies, per Pu, are from rougher runs with fewer k-points, on the structure to which parallel spins first relaxed. With the two compared states relaxed and with the full k-points, this state lies 0.8 meV per Pu below parallel spins.", "Parallel spins gain 11.6 meV per Pu by a distortion that changes the crystal's symmetry, to which an opposed order led, and the comparison allows for that. Much of that gain may come from another filling of the f orbitals, and not from the atoms' moves.", "In its magnetic order, a distortion strains the crystal by up to 1.0%, which is averaged out in the structure that is given."]}}